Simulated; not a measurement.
{"film": "amorphous In–Ga–Zn oxide (In:Ga:Zn = 10:1:1)", "defect": "one added H", "method": "Plane-wave PAW DFT in VASP 6.6.1, with the potentials In_d, Ga_d_GW, Zn, O and H, at 450 eV, in a periodic amorphous cell of about 72 metal atoms, made self-consistent at the one k-point (¼, ¼, ¼). Each run begins with a rough one in PBEsol, which in a charged cell gives a BRMIX warning, as it starts from neutral atoms. Every run is a single point at a structure that r²SCAN relaxed in our DFT code, in a cell that a learned potential had quenched. A defect's structure is a minimum from a search about one site. It needn't be the lowest there, nor its charge the stable one. The cell has one defect for about 100 O, and a uniform background cancels any charge. Its O are matched to the perfect film's by the least movement, which also names any vacant site, and a distance from the defect is from the nearest of that site and its H. r²SCAN and LAK are meta-GGAs, and HSE06 is a screened hybrid. A shift is a core electron's binding energy, as XPS sees it, less its element's mean in the perfect cell. An initial-state shift has no hole, and is that of the depth of r²SCAN's 1s level, for the metals too. A shift with the hole comes from the cost in total energy of taking an electron from one atom's O 1s, In 3d, Ga 2p or Zn 2p shell and out of the cell, while the valence electrons relax, without spin, and the atoms and the other core electrons are held. That cost less the 1s level's depth is set against its mean over eight O, or two atoms of that metal, drawn at random from the perfect cell, and the difference is added to the initial-state shift. A defect's cell is aligned with the perfect one on the levels of the half of the atoms that lie furthest from the defect. The atoms described are any hydroxyl's O, the nearest metal to any H on metal and, where electrons are trapped, the nearby metal or pair of metals whose spheres gain most s electrons in r²SCAN. Beside an H, those must also match the metals that hold the electrons in our DFT code. If that leaves no O or no metal, the most changed one is added, which is that within 4 Å whose 1s level the defect moves most, up or down. In, Ga and Zn count as bonded to O within 2.65, 2.35 and 2.5 Å, and to H within 2.45, 2.2 and 2.25, and H to O within 1.3.", "film's_making": "The film is modelled by 7 cubic, periodic and stoichiometric cells of 177 atoms, with no surface and no hydrogen of their own. A learned potential cooled each from a melt, at 30 K/ps from 1,900 to 700 K, at no pressure. Most compositions were cooled more slowly, but those like this one then tend to crystallise. 1 more of this film's cells was dropped for beginning to crystallise. r²SCAN relaxed the cells to zero pressure, though a cube keeps a shear stress of about 1 GPa, and aged them: it put a vacancy (neutral, and +2) or a proton at each O, or a hydride beside each metal atom, relaxed, undid that and relaxed again, and kept any form that was over 0.04 eV lower with no O–O or metal–metal bond. A wider search can still find lower ones. A sputtered or ALD film isn't made so, and its structure may differ.", "known_errors": "An initial-state shift can have the wrong sign beside a defect: in our first 450 or so defects, r²SCAN's hole added 0.4 to 1.0 eV at a hydroxyl, and took 0.3 to 1.0 eV from a metal with trapped electrons, 0.2 ± 0.1 from a hydride's metal and 0.1 ± 0.2 from an O beside a vacancy. Beside a charged defect that was alone, with no free carriers, the shifts would be roughly 0.2 eV higher for each positive charge and lower for each negative one, which can be 100% of them, and that isn't added. The few drawn atoms leave the zero of the shifts with a hole unsure by about 0.04 eV, or 8% of a shift of 0.5 eV. In five defects' cells, a cutoff of 600 eV or four k-points moved r²SCAN's shifts by at most 0.01 eV, or 2% of their mean size. Between gases, such shifts were within about 5% of those of PySCF with all electrons, though each metal had only two or three gases. No larger cell was tried, and no second code has repeated a film.", "lab_check": "Against hydroxyls' measured O 1s shifts in eight crystalline hydroxides and oxyhydroxides, r²SCAN's were 14% (0.16 eV) off on average, mostly too small, which passes our bar of 25%. LAK's and HSE06's were 12% off. In amorphous InGaZnO₄, ZnGa₂O₄ and ZnAl₂O₄, seven separations of O 1s from a metal's line, less the same in that metal's own oxide, were 92% (0.23 eV) off in r²SCAN, which misses that bar, though the sources themselves scatter by 0.1 to 0.3 eV. The shifts of metal–metal bonds in GaSe and InSe had the right sign and were 33% too small, but are too few for a test. No shift at a vacancy or a hydride was checked.", "series": "XPS shifts: added H atoms in amorphous In–Ga–Zn oxide (In:Ga:Zn = 10:1:1)", "cell": {"name": "cell 5, site 176", "atoms_with_no_defect": "In60 Ga6 Zn6 O105", "side_Å": 13.35, "film's_density_g/cm³": 6.57}, "charge": "−1", "hydrogen_is": "H on metal", "atoms_within_4_Å_of_the_defect_or_described_below,_by_their_numbers_in_this_cell,_xyz_in_Å": "H 177: 0.00 0.00 0.00; In 56: -0.16 -0.05 1.86; In 24: -1.87 1.13 -0.22; O 140: -2.23 -0.62 1.01; O 176: 1.93 0.28 1.80; O 145: -1.88 -0.36 -1.87; O 94: -1.11 1.98 1.63; Ga 63: 2.86 -0.04 0.22; O 90: 2.37 1.02 -1.28; Zn 66: -2.19 -1.85 -0.49; O 106: -1.04 2.46 -1.52; In 8: 1.79 -0.68 -2.43; O 133: 2.57 -1.70 -0.56; O 129: -0.86 -3.11 0.23; O 162: 0.47 -1.78 2.98; O 165: 0.68 -2.60 -2.50; Zn 69: -0.54 1.63 -3.27; In 13: 1.17 -3.50 -0.59; O 86: 0.27 -0.15 -3.77; O 122: -0.80 0.48 3.84; In 40: 0.18 3.63 1.61; In 21: -1.11 -1.81 -3.38", "about_this_form": ["This form came from a search for H on metal, which usually isn't the lowest at this charge: in r²SCAN a hydroxyl beside a metal–metal bond is often lower."], "atoms": [{"line": "O 1s of atom 94", "is": "the most changed O within 4 Å", "neighbours_(and_how_many_O_each_metal_has)": "In at 2.09 Å (5 O), In at 2.18 Å (5 O), In at 2.25 Å (5 O), In at 2.35 Å (5 O)", "from_the_defect_Å": 2.8, "in_the_perfect_film": "In at 2.04 Å (5 O), In at 2.09 Å (5 O), In at 2.12 Å (5 O)", "moved_from_there_Å": 0.25, "initial-state_shift_in_r²SCAN_eV": 0.17, "of_which_the_change_from_the_perfect_film_eV": 0.33, "shift_with_the_hole_eV": {"r²SCAN": 0.1, "LAK": 0.1, "HSE06": 0.09}}, {"line": "In 3d of atom 56", "is": "the nearest metal to an H on metal", "neighbours": "O at 2.11, 2.14, 2.15, 2.25 and 2.31 Å; H at 1.87 Å; nearest metal In at 2.95 Å", "from_the_defect_Å": 1.87, "in_the_perfect_film": "O at 2.04, 2.06, 2.12, 2.13 and 2.15 Å; nearest metal In at 3.12 Å", "moved_from_there_Å": 0.31, "initial-state_shift_in_r²SCAN_eV": 0.15, "of_which_the_change_from_the_perfect_film_eV": 0.27, "shift_with_the_hole_eV": {"r²SCAN": 0.01, "LAK": 0.01, "HSE06": 0.01}}], "other_atoms_within_4_Å": {"columns": "the atom (and its neighbours), its distance from the defect in Å, its initial-state shift in r²SCAN, and the change in that from the perfect film, in eV", "rows": ["In 24 (5 O and 1 H, was 5 O) 2.20 0.01 0.09", "O 140 (In2GaZn) 2.52 0.38 -0.17", "O 176 (In3Ga, was In2Ga) 2.65 0.18 0.07", "O 145 (In3Zn) 2.68 0.43 -0.07", "Ga 63 (4 O) 2.87 0.15 0.11", "O 90 (In2Ga) 2.87 0.10 0.04", "Zn 66 (4 O, was 5 O) 2.91 0.52 0.39", "O 106 (In2Zn) 3.07 -0.18 0.07", "In 8 (5 O) 3.09 0.11 0.06", "O 133 (In3Ga) 3.13 0.21 0.07", "O 129 (In3Zn) 3.24 0.16 0.12", "O 162 (In4) 3.50 0.20 -0.06", "O 165 (In4) 3.68 0.07 0.08", "Zn 69 (4 O) 3.69 0.00 0.07", "In 13 (6 O) 3.74 -0.36 0.09", "O 86 (In3Zn) 3.78 0.21 0.01", "O 122 (In4) 3.95 0.20 0.15", "In 40 (5 O) 3.97 0.10 0.04", "In 21 (6 O) 3.99 0.26 0.07"]}, "initial-state_shifts_in_r²SCAN_of_the_cell's_105_O": {"mean_change_from_the_perfect_film_of_the_12_within_4_Å_eV": 0.05, "greatest_eV": {"here": 0.84, "at_the_same_sites_in_the_perfect_film": 0.67}, "number_over_+0.8_eV": {"here": 1, "at_the_same_sites_in_the_perfect_film": 0}}, "rough_addition_to_the_shifts_beside_the_defect_if_it_were_alone,_with_no_background_or_free_carriers,_as_a_point_charge_in_the_film's_calculated_static_permittivity_eV": -0.17, "mean_seconds_for_one_hole_on_16_vCPUs,_with_the_last_two_starting_from_r²SCAN's_orbitals": {"the start in PBEsol": 288, "r²SCAN": 447, "LAK": 472, "HSE06": 2807}, "run_times": ["r²SCAN ground state, with core levels and field gradients, in VASP, 2 runs (177 to 178 atoms): 444 to 831 s each on 16 vCPUs (AMD EPYC, Intel Xeon).", "single points with a core hole in r²SCAN, then LAK, then HSE06, in VASP, 2 runs (178 atoms): 3,736 to 4,293 s each on 16 vCPUs (Intel Xeon).", "LAK ground state, with core levels and field gradients, in VASP (178 atoms): 875 s on 16 vCPUs (Intel Xeon).", "HSE06 ground state, with core levels and field gradients, in VASP (178 atoms): 4,142 s on 16 vCPUs (AMD EPYC)."]}